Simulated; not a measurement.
{"formula": "MgCrIr2", "space_group": "P4/mmm", "property": "magnetic ground state among collinear orders", "method": {"name": "r²SCAN", "program": "dft", "known_error": "On metals of V to Ni other than oxides and halides in our tests, it told rightly whether a magnet has a net moment or is an antiferromagnet in 82 of 96, made strong magnets' net moments 14% too large on average, and gave moments to 13 of 22 that have no magnetic order. Its competing phases and elements may have used any of our builds. Put on one zero, their energies agreed within 0.13 meV per atom in nine of ten, but about one magnetic run in fifty ended in another state."}, "notes": ["The moments are spins alone, and a site's is that within a sphere whose radius is about 0.4 of its atom's shortest bond.", "The values with spin–orbit coupling rest on a further run, with no atom moved and the spins started along c. All the others leave it out.", "r²SCAN puts the magnetic metals Cr, Fe and Co too low in energy beside many of their compounds, so one that has been made can seem unstable, most of all where that element is among its competing phases.", "Plain r²SCAN's moments in the antiferromagnetic metals that we tested were about right where the measured ones are large, but 1 to 2 μB too high where those are about 2 μB or less. Plain r²SCAN also gives moments, small or large, to many metals that have no magnetic order."], "caution": "Some of these results are doubtful; see the notes after them.", "structure": {"cell": {"a": 3.033, "c": 6.163}, "sites": [["Mg", "1a", 0, 0, 0], ["Cr", "1b", 0, 0, 0.5], ["Ir", "2h", 0.5, 0.5, 0.265]], "relaxed_in": "r²SCAN", "starting_structure": "a calculated one from the Alexandria database"}, "values": {"magnetic_order": "antiferromagnetic", "kind_of_order_is_decided_in_this_method": true, "net_moment_μB_per_formula_unit": 0.0, "site_moments_μB": {"Cr": [2.42, -2.42]}, "with_spin_orbit": {"sizes_of_spin_moments_μB": {"Cr": 2.43}}, "without_it_on_the_same_k_points": {"sizes_of_spin_moments_μB": {"Cr": 2.43}}, "list_of_orders": [{"order": "the ground state's order (spins opposed in half of the Cr–Cr pairs at 3.03 Å, all at 4.29 Å and all at 6.15 Å)", "energy_meV_per_magnetic_atom": -59}, {"order": "spins opposed in all of the Cr–Cr pairs at 3.03 Å, none at 4.29 Å and all at 6.15 Å", "energy_meV_per_magnetic_atom": -45}, {"order": "spins opposed in half of the Cr–Cr pairs at 3.03 Å, all at 4.29 Å and none at 6.15 Å", "energy_meV_per_magnetic_atom": -39}, {"order": "spins opposed in all of the Cr–Cr pairs at 3.03 Å, none at 4.29 Å and none at 6.15 Å", "energy_meV_per_magnetic_atom": -36}, {"order": "parallel spins", "energy_meV_per_magnetic_atom": 0}]}, "ground_state": {"method": "r²SCAN", "program": "dft", "energy_above_hull_meV_per_atom": 10}, "notes_on_the_results": {"notes": ["By their coarse meshes of k-points, the list's energies can be several meV off.", "The crystal's relaxation moved far from the starting structure.", "Spins are opposed in half of the Cr–Cr pairs at 3.03 Å and in all at 4.29 Å. The spins form alternating (101) layers, 2.7 Å apart.", "This is the lowest state found from 12 collinear starts. The list's distances and energies, per Cr, are from rougher runs with fewer k-points, on the structure relaxed from parallel spins. With the two compared states relaxed and with the full k-points, this state lies 61 meV per Cr below parallel spins. The list leaves out further states, from −6.8 up.", "In its magnetic order, a distortion strains the crystal by up to 0.2%, which is averaged out in the structure that is given."]}}